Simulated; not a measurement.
{"formula": "Ag2CdSnSeS3", "space_group": "Cm", "property": "point defect", "of": {"defect": "Ni on Sn's site"}, "method": {"name": "DD-RSH-CAM supercell at one k-point, with the atoms held where r²SCAN+rVV10 left them after a search in PBEsol, and corrected for its size", "program": "VASP 6.6.1, with our DFT code for the band gap and the permittivities, our DFT code for the step to the valence-band top, and pydefect 0.10.1 for the correction", "known_error": "Only four levels of V to Ni in semiconductors were checked, which were 0.5 eV from measured ones on average and up to 1.2. Any check of this hybrid's levels against measurement, here or in the notes, used r²SCAN's step from the supercell's highest filled level to the valence-band top. None was repeated with the hybrid's own step, which is used here. That step is calculated in our DFT code, and is taken to be the same in VASP."}, "notes": ["Those differ slightly, which adds to the error of any difference between the runs, and can by itself fail a check.", "Where Ni has a partly filled d or f shell, its levels are less sure, since its structures and spins are r²SCAN's, and a hybrid too can misplace such a shell.", "Only the nearest neighbours are listed, so longer bonds may be left out.", "The remaining notes are on the crystal's structure and ground state.", "r²SCAN+rVV10 puts Cu's and Ag's filled d levels too high, so such a compound's gap is typically 0.6 to 1.1 eV too narrow, and can close."], "caution": "Some of these results are doubtful; see the notes after them.", "structure": {"cell": {"a": 8.214, "b": 8.092, "c": 7.252, "beta": 124.16}, "sites": [["Ag", "4b", 0, 0.2295, 0], ["Cd", "2a", 0.4849, 0, 0.481], ["Sn", "2a", 0.9853, 0, 0.4856], ["Se", "2a", 0.3576, 0, 0.7452], ["S", "2a", 0.8603, 0, 0.7182], ["S", "4b", 0.3681, 0.261, 0.2417]], "relaxed_in": "r²SCAN+rVV10", "starting_structure": "a calculated one from the Open Quantum Materials Database"}, "values": {"host_band_gap_eV": 1.49, "stable_charges": null, "transition_levels": [{"charges": "0/-1", "above_valence_band_eV": null, "below_conduction_band_eV": null}, {"charges": "-1/-2", "above_valence_band_eV": 0.75, "below_conduction_band_eV": 0.74}]}, "ground_state": {"method": "r²SCAN+rVV10", "program": "our DFT code", "energy_above_hull_meV_per_atom": 23, "magnetic_order": "none"}, "notes_on_the_results": {"notes": ["Charges from +2 to −4 were calculated, in a supercell of 48 atoms whose images lie 10.9 Å apart. There, at one mean-value k-point, away from Γ, VASP relaxed 32 defect structures with PBEsol, and then, with r²SCAN+rVV10, the best at each charge that the defect held. A relaxation stops, often at its first step in the second functional, once it is predicted to gain under 4 meV more in the first or 8 meV in the second, and that gain is counted. One that runs out of steps may have up to 50 meV left. The size correction (after Kumagai and Oba) uses a static permittivity of 9.0 to 10.1 by axis, from our DFT code's perturbation theory with r²SCAN. That functional gives this crystal a direct gap of only 0.52 eV, so the permittivity is a rough one, from a coarse k-mesh that avoids the points of high symmetry.", "VASP then ran DD-RSH-CAM on five of the defect's structures and on the perfect cell, with the atoms held. Those are the states that were stable in r²SCAN or might become so, and the hybrid hasn't tested any other charge. The valence-band top is the perfect cell's highest level, moved by DD-RSH-CAM's own step from its k-point to the true top, and the gap of 1.5 eV is DD-RSH-CAM's by our DFT code. These values leave out spin–orbit coupling, which hardly changes the ground state's gap. The step from the perfect cell's highest filled level to the valence-band top is 0.23 eV, by two DD-RSH-CAM runs in our DFT code on r²SCAN+rVV10's structures: the perfect supercell at its one k-point, and the crystal's own cell on a k-mesh. Having only one k-point shifts that level, usually downwards through the exact exchange, and counting the step from it cancels that error. DD-RSH-CAM's share of exact exchange falls from 100% at short range to 14% at long range, which is the inverse of the crystal's electronic permittivity, and is half way between at 0.4 Å.", "The level (−1/−2) lies 0.75 eV above the valence-band top and 0.74 eV below the conduction-band bottom. It isn't known whether the defect can turn positive.", "At a charge of −2, with two unpaired electrons and 95% of the atoms' spin on one Ni, it has 3 S at 2.24 Å and 1 Se at 2.40 Å, where Sn had 3 S at 2.42 Å and 1 Se at 2.54 Å. At a charge of −1, with three unpaired electrons and 68% of the atoms' spin on one Ni, it has 3 S at 2.21 Å and 1 Se at 2.36 Å, where Sn had 3 S at 2.42 Å and 1 Se at 2.54 Å. At a charge of 0, with four unpaired electrons and 52% of the atoms' spin on one Ni, it has 3 S at 2.21 Å and 1 Se at 2.34 Å, where Sn had 3 S at 2.42 Å and 1 Se at 2.54 Å.", "At a charge of +1, DD-RSH-CAM leaves a force of 1.6 eV/Å, net of any in the perfect cell, on an atom of a localised state that misses being stable by 0.05 eV, so that state might gain up to some tenths of an eV by relaxing.", "With two or more holes, this defect may have a lower structure than the search found, since the atoms around it can then bond or move in more ways than were tried. So the values that this is likeliest to change aren't given, and the others are for the structures that were found."]}, "run_times": {"this_property": ["Our DFT code, r²SCAN DFPT permittivity and Born charges with their ground state (8 atoms, 180 k-points, further k-points of its own for the field's response): 99 s on 16 vCPUs (AMD EPYC).", "Our DFT code, RPA@r²SCAN dielectric matrix at one q-point with its ground state (8 atoms, 4 k-points, 832 empty bands, 150 eV screening cutoff): 18 s on 16 vCPUs (AMD EPYC).", "Our DFT code, DD-RSH-CAM single point (8 atoms, 75 k-points): 53 s on 16 vCPUs (AMD EPYC).", "Our DFT code, DD-RSH-CAM's screened stand-in single point with band energies (8 atoms, 75 k-points, bands at 1 k-point): 1.8 min on 16 vCPUs (AMD EPYC).", "Our DFT code, r²SCAN single point, 2 runs (8 atoms): 11 s (60 k-points) and 22 s (180 k-points) on 4 vCPUs (AMD EPYC).", "Our DFT code, r²SCAN single point with band energies (8 atoms, 128 k-points, bands at 172 k-points): 14 s on 16 vCPUs (AMD EPYC).", "Our DFT code, r²SCAN single point with band energies, 2 runs (8 atoms): 13 s (100 k-points, bands at 4 k-points) and 18 s (128 k-points, bands at 5 k-points) on 4 vCPUs (AMD EPYC).", "Our DFT code, HSE06 single point with band energies (8 atoms, 75 k-points, bands at 1 k-point): 82 s on 16 vCPUs (AMD EPYC).", "Our DFT code, r²SCAN DFPT permittivity and Born charges with their ground state (8 atoms, 45 k-points): 95 s on 16 vCPUs (AMD EPYC).", "Our DFT code, r²SCAN DFPT Γ-point phonons with their ground state (8 atoms, 45 k-points): 7.3 min on 16 vCPUs (AMD EPYC).", "pydefect, finite-size charge corrections, 41 runs: 1 to 4 s each on 4 vCPUs, summing to 87 s.", "Our DFT code, DD-RSH-CAM single point of the perfect supercell for the step to the valence-band top (48 atoms, 1 k-point): 33 s on 16 vCPUs (Intel Xeon).", "Our DFT code, DD-RSH-CAM single point with band edges for the step to the valence-band top (8 atoms, 125 k-points): 21 s on 16 vCPUs (Intel Xeon).", "Its runs, timed or not, include those on the perfect crystal, and the semilocal search for the defect's structures."]}}